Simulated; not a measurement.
{"formula": "NaSbO3", "space_group": "Pnma", "property": "electric field gradients and quadrupole couplings", "method": {"name": "r²SCAN", "program": "dft", "known_error": "In our tests on 74 crystals, 83 quadrupole couplings of various elements lay typically 10% from the measured ones, and within 25% four times in five, though small ones can be far off."}, "notes": ["The gradients are for atoms at rest. Vzz is the tensor's principal value of largest size. A coupling is the size of eQVzz/h, for the isotope's tabulated quadrupole moment Q (Stone, IAEA, INDC(NDS)-0833, 2021). A site's number counts its element's sites in the structure's order.", "Spin–orbit coupling is left out, which can move the gradients at and beside Sb. In our tests it moved some heavy elements' by next to nothing, and Bi's in Bi₂Se₃ by over half.", "The remaining notes are on the crystal's structure and ground state.", "A real form can lie above another if it is made at high pressure or temperature. DFT can also misrank two forms, as r²SCAN puts rutile above anatase, and hcp Co above bcc.", "The gap in r²SCAN is typically 20 to 30% too narrow, by our tests."], "caution": "Some of these results are doubtful; see the notes after them.", "structure": {"cell": {"a": 5.462, "b": 7.677, "c": 5.388}, "sites": [["Na", "4c", 0.04, 0.25, 0.4912], ["Sb", "4a", 0, 0, 0], ["O", "4c", 0.4765, 0.25, 0.5882], ["O", "8d", 0.2052, 0.5454, 0.7027]], "relaxed_in": "r²SCAN", "starting_structure": "a measured one from the Crystallography Open Database"}, "values": {"sites": {"Na": {"Vzz_1e21_V_per_m2": -0.84, "asymmetry": 0.38, "isotope": "23Na", "quadrupole_coupling_size_MHz": 2.1, "highest_NQR_line_MHz": 1.08}, "Sb": {"Vzz_1e21_V_per_m2": -1.29, "asymmetry": 0.9, "Vzz_axis": "at 41° to its shortest bond (to O)", "isotope": "121Sb", "quadrupole_coupling_size_MHz": 16.9, "highest_NQR_line_MHz": 4.55}, "O1": {"Vzz_1e21_V_per_m2": 13.7, "asymmetry": 0.24, "isotope": "17O", "quadrupole_coupling_size_MHz": 8.5, "highest_NQR_line_MHz": 2.52}, "O2": {"Vzz_1e21_V_per_m2": 13.7, "asymmetry": 0.2, "isotope": "17O", "quadrupole_coupling_size_MHz": 8.5, "highest_NQR_line_MHz": 2.53}}}, "ground_state": {"method": "r²SCAN", "program": "dft", "energy_above_hull_meV_per_atom": 49, "magnetic_order": "none"}, "notes_on_the_results": {"notes": ["By Löwdin's projections, Sb's p orbital along the axis of Vzz holds 0.60 electrons, and the two across it 0.59 each on average. These counts move charge from anions to cations, so they compare only between sites with like neighbours, and to about 0.03 electron. In our tests an imbalance of under 0.2 electron followed the gradient poorly.", "Where the asymmetry is near 1, Vzz's sign and axis say little.", "The remaining notes are on the crystal's structure and ground state.", "The crystal lies 49 meV per atom above another structure of this formula, a measured one (COD 9005220) in space group R-3."]}, "run_times": {"this_property": ["r²SCAN single point with electric field gradients (20 atoms, 200 k-points): 20 s on 4 vCPUs (AMD EPYC).", "r²SCAN single point (20 atoms, 200 k-points): 28 s on 4 vCPUs (AMD EPYC).", "Together these used 3.2 vCPU-minutes."]}}